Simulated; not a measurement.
{"formula": "FeRh3Ir", "space_group": "P2_1/m", "property": "relaxed structure and formation energy", "method": {"name": "r²SCAN", "program": "dft", "known_error": "On magnetic metals in our tests, it missed measured formation enthalpies by 0.08 eV per atom and volumes by 2% on average. Its competing phases and elements may have used any of our builds. Put on one zero, their energies agreed within 0.13 meV per atom in nine of ten, but about one magnetic run in fifty ended in another state."}, "notes": ["A learned potential took the relaxation's first steps, and DFT finished it. No distortion of lower symmetry was looked for, except any that an order of spins or orbitals brings, so the crystal may be unstable against one.", "The values with spin–orbit coupling rest on a further run, with no atom moved and the spins started along c. All the others leave it out.", "The hull is built from a list of measured and predicted phases of these elements, in the same method. Most of those were relaxed by a learned potential and then loosely by DFT, which in a few left the potential's cell as it was.", "In our tests the cohesive energies of 22 transition metals missed by 0.4 eV per atom on average, and a compound carries its elements' errors in proportion.", "The states at the Fermi level are averaged over about 0.1 eV.", "A label such as Rh1 counts that element's sites, in the structure's order.", "The formation energy is relative to ferromagnetic bcc Fe, fcc Rh and fcc Ir.", "Our list of phases has no other structure of this formula, so none was compared.", "r²SCAN puts the magnetic metals Cr, Fe and Co too low in energy beside many of their compounds, so one that has been made can seem unstable, most of all where that element is among its competing phases. In our tests, the formation energies of CoSb, Co₂P, Zr₂Co, HfCo₂, FeGe, FeSi and Cr₃Si lay about 0.1 to 0.2 eV per atom above measured ones, but those of Pt's alloys with Cr or Fe (CrPt₃, FePt, FePt₃ and Fe₃Pt) lay about as far below.", "r²SCAN can give a metal moments that are too large, or that the real one lacks, and can choose the wrong order."], "values": {"formation_energy_eV_per_atom": -0.081, "energy_above_hull_meV_per_atom": 32, "cohesive_energy_eV_per_atom": 5.7, "band_gap_eV": 0.0, "states_at_fermi_level_per_eV_per_atom": 0.95, "unenhanced_sommerfeld_coefficient_mJ_per_K2_per_mol_of_atoms": 2.24, "density_g_per_cm3": 13.6, "volume_Å3_per_atom": 13.6, "magnetic_order": "antiferromagnetic", "kind_of_order_is_decided_in_this_method": true, "net_moment_μB_per_formula_unit": 0.0, "formation_energy_with_spin_orbit_eV_per_atom": -0.085, "band_gap_with_spin_orbit_eV": 0.0, "states_at_fermi_level_with_spin_orbit_per_eV_per_atom": 0.94, "dimensions_of_bonding": 3, "is_polar": false, "nearest_neighbours_Å": {"Fe–Ir": 2.64, "Fe–Rh": 2.65, "Rh–Rh": 2.65}, "neighbours": {"Fe": "3 Ir (1 at 2.64 and 2 at 2.69 Å) and 9 Rh at 2.65 to 2.70 Å [cuboctahedron]", "Rh1": "3 Fe (1 at 2.66 and 2 at 2.67 Å), 6 Rh at 2.67 to 2.71 Å and 3 Ir at 2.68 Å [cuboctahedron]", "Rh2": "6 Rh at 2.65 to 2.71 Å, 3 Ir (1 at 2.67 and 2 at 2.70 Å) and 3 Fe (1 at 2.67 and 2 at 2.68 Å) [cuboctahedron]", "Rh3": "3 Fe (1 at 2.65 and 2 at 2.70 Å), 8 Rh at 2.66 to 2.70 Å and 1 Ir at 2.67 Å [cuboctahedron]", "Ir": "3 Fe (1 at 2.64 and 2 at 2.69 Å), 2 Ir at 2.66 Å and 7 Rh (2 at 2.67, 3 at 2.68 and 2 at 2.70 Å) [cuboctahedron]"}, "shortest_distances_of_other_pairs_Å": {"Fe–Fe": 3.81}, "lowest_mixture_of_other_formulas": [{"formula": "FeRh6Ir", "space_group": "Fm-3m", "share_of_atoms": 0.533, "formation_energy_eV_per_atom": -0.083, "structure_is_by_analogy": true}, {"formula": "FeRh", "space_group": "Pm-3m", "share_of_atoms": 0.267, "formation_energy_eV_per_atom": -0.235, "structure_is_from": "the Materials Project"}, {"formula": "RhIr2", "space_group": "Immm", "share_of_atoms": 0.2, "formation_energy_eV_per_atom": -0.027, "structure_is_from": "Alexandria"}], "energy_above_that_mixture_meV_per_atom": 32}, "structure": {"cell": {"a": 5.967, "b": 3.809, "c": 5.983, "beta": 89.95}, "sites": [["Fe", "2e", 0.2485, 0.25, 0.2505], ["Rh", "2e", 0.0482, 0.25, 0.6483], ["Rh", "2e", 0.4533, 0.25, 0.8533], ["Rh", "2e", 0.6458, 0.25, 0.4466], ["Ir", "2e", 0.8535, 0.25, 0.0512]], "relaxed_in": "r²SCAN", "before_relaxation": {"source": "a calculated one from the Alexandria database", "space_group": "P2_1/m", "cell": {"a": 6.011, "b": 3.841, "c": 6.022, "beta": 90.07}, "sites": [["Fe", "2e", 0.2478, 0.25, 0.2494], ["Rh", "2e", 0.0487, 0.25, 0.6482], ["Rh", "2e", 0.4523, 0.25, 0.8538], ["Rh", "2e", 0.6455, 0.25, 0.4475], ["Ir", "2e", 0.854, 0.25, 0.0507]]}}, "run_times": {"relaxation_and_ground_state": ["The learned potential PET-OMat, first guess at the structure, which DFT may not use (10 atoms): 10 s on 4 vCPUs (AMD EPYC).", "r²SCAN single point, 2 runs (10 atoms): 16 s (320 k-points, light settings) and 17 s (72 k-points, spin-polarised) on 4 vCPUs (AMD EPYC).", "r²SCAN single point, 17 runs (spin-polarised): from 6 s (10 atoms, 320 k-points, light settings) to 36 s (20 atoms, 180 k-points, light settings) on 16 vCPUs (AMD EPYC), summing to 5.7 min.", "r²SCAN relaxation, 2 runs (spin-polarised): 26 s (10 atoms, 294 k-points, 6 steps) and 37 s (20 atoms, 168 k-points, 5 steps) on 16 vCPUs (AMD EPYC).", "r²SCAN single point with band energies (20 atoms, 330 k-points, bands at 253 k-points, spin-polarised): 89 s on 16 vCPUs (AMD EPYC).", "r²SCAN single point with density of states (20 atoms, 72 k-points, 576-point k-mesh for the density of states, spin-polarised): 47 s on 16 vCPUs (AMD EPYC).", "r²SCAN+SOC single point with density of states (20 atoms, 72 k-points, 576-point k-mesh for the density of states): 2.5 min on 16 vCPUs (AMD EPYC).", "Together these used 3.1 vCPU-hours."]}}